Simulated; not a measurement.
{"formula": "Mn2Ir5SnB2", "space_group": "P4/mbm", "property": "electric field gradients and quadrupole couplings", "method": {"name": "r²SCAN", "program": "dft", "known_error": "These runs use the DFT code's usual PAW data, as the ground state did."}, "notes": ["The gradients are for atoms at rest. Vzz is the tensor's principal value of largest size. A coupling is the size of eQVzz/h, for the isotope's tabulated quadrupole moment Q (Stone, IAEA, INDC(NDS)-0833, 2021). A site's number counts its element's sites in the structure's order.", "Spin–orbit coupling is left out, which can move the gradients at and beside Ir and Sn. In our tests it moved some heavy elements' by next to nothing, and Bi's in Bi₂Se₃ by over half.", "The gradients are those of the magnetic state, whose order, uneven filling of the orbitals or slight distortion can give a site a gradient or an asymmetry that the structure's symmetry forbids. Where it makes a site's atoms differ, the largest is given. An NQR line leaves out the hyperfine field of that order, which would split it.", "The remaining notes are on the crystal's structure and ground state.", "r²SCAN can give a metal moments that are too large, or that the real one lacks, and can choose the wrong order."], "caution": "Some of these results are doubtful; see the notes after them.", "values": {"sites": {"Mn": {"Vzz_1e21_V_per_m2": -1.27, "asymmetry": 0.71, "isotope": "55Mn", "quadrupole_coupling_size_MHz": 10.1, "highest_NQR_line_MHz": 2.81}, "Ir1": {"Vzz_1e21_V_per_m2": -8.5, "asymmetry": 0.78, "Vzz_axis": "at right angles to c", "isotope": "191Ir", "quadrupole_coupling_size_MHz": 168, "highest_NQR_line_MHz": 92.0}, "Ir2": {"Vzz_1e21_V_per_m2": 3.84, "asymmetry": 0.36, "Vzz_axis": "at right angles to c", "isotope": "191Ir", "quadrupole_coupling_size_MHz": 75.8, "highest_NQR_line_MHz": 38.7}, "Sn": {"Vzz_1e21_V_per_m2": 12.5, "asymmetry": 0.0}, "B": {"Vzz_1e21_V_per_m2": 0.35, "asymmetry": 0.26, "isotope": "11B", "quadrupole_coupling_size_MHz": 0.339, "highest_NQR_line_MHz": 0.171}}}, "structure": {"cell": {"a": 9.585, "c": 2.955}, "sites": [["Mn", "4g", 0.1769, 0.6769, 0], ["Ir", "2c", 0, 0.5, 0.5], ["Ir", "8j", 0.0726, 0.2222, 0.5], ["Sn", "2a", 0, 0, 0], ["B", "4g", 0.3777, 0.8777, 0]], "relaxed_in": "r²SCAN", "starting_structure": "a guess, made by putting other elements into a known structure and scaling its cell"}, "ground_state": {"method": "r²SCAN", "program": "dft", "energy_above_hull_meV_per_atom": 23, "magnetic_order": "antiferromagnetic"}, "notes_on_the_results": {"notes": ["By Löwdin's projections in the DFT code, Ir1's d orbitals hold 7.94 electrons, and dxy + dx²−y² − (dxz + dyz)/2 − dz² is +0.26, with z along the axis of Vzz; Ir2's d orbitals hold 8.11 electrons, and dxy + dx²−y² − (dxz + dyz)/2 − dz² is −0.23, with z along the axis of Vzz. These counts move charge from anions to cations, so they compare only between sites with like neighbours, and to about 0.03 electron. A positive imbalance makes Vzz more positive, but uneven p orbitals, which aren't counted, often outweigh it.", "The gradient at Ir1 and Ir2 is less sure than the known error says.", "At Mn, Sn and B, a coarser mesh of k-points may change the gradient by up to a quarter, or by 0.04 × 10²¹ V/m² where it is small."]}, "run_times": {"this_property": ["r²SCAN single point with electric field gradients (40 atoms, 180 k-points, spin-polarised): 1.7 min on 16 vCPUs (Intel Xeon).", "r²SCAN single point with electric field gradients on a coarser k-mesh as a check, 3 runs (40 atoms, 90 k-points, spin-polarised): 77 s to 1.8 min each on 16 vCPUs (Intel Xeon), summing to 4.7 min.", "r²SCAN search for the lowest filling of the orbitals with electric field gradients on a coarser k-mesh as a check (40 atoms, 90 k-points, spin-polarised): 2.5 min on 16 vCPUs (Intel Xeon).", "r²SCAN single point (40 atoms, 160 k-points, spin-polarised): 2.7 min on 16 vCPUs (Intel Xeon).", "Together these used 3.1 vCPU-hours."]}}